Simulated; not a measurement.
{"formula": "Mg2Pd4BiSb", "space_group": "R-3m", "property": "Mössbauer parameters", "of": {"nucleus": "121Sb"}, "method": {"name": "r²SCAN", "program": "dft", "known_error": "In our tests its isomer shifts missed 16 measured ones by 0.5 mm/s on average, and its quadrupole couplings missed 83 measured ones of various elements, three of them Sb's, by 10% in the median."}, "notes": ["The parameters are for atoms at rest. Velocities are for the γ ray of 37.13 keV. The coupling is eQVzz, for the ground level's tabulated quadrupole moment Q of −543 mb (Stone, IAEA, INDC(NDS)-0833, 2021).", "The isomer shift is against InSb, from the density at the nucleus by a straight line that is fitted to the measured shifts of 16 sites. In our tests that line put InSb itself at +0.47 mm/s, and not at zero. How well it ranks similar crystals hasn't been tested.", "Spin–orbit coupling is left out, which can move the gradients at and beside Bi and Sb. In our tests it moved some heavy elements' by next to nothing, and Bi's in Bi₂Se₃ by over half."], "caution": "Some of these results are doubtful; see the notes after them.", "values": {"sites": {"Sb": {"isomer_shift_mm_per_s": 1.19, "quadrupole_coupling_mm_per_s": 0.84, "Vzz_1e21_V_per_m2": -1.91, "asymmetry": 0, "Vzz_axis": "along c (towards a neighbouring Pd)"}}}, "structure": {"cell": {"a": 4.632, "c": 22.917}, "sites": [["Mg", "6c", 0, 0, 0.2499], ["Pd", "6c", 0, 0, 0.1289], ["Pd", "6c", 0, 0, 0.3808], ["Bi", "3a", 0, 0, 0], ["Sb", "3b", 0, 0, 0.5]], "relaxed_in": "r²SCAN", "starting_structure": "a calculated one from the Alexandria database"}, "ground_state": {"method": "r²SCAN", "program": "dft", "energy_above_hull_meV_per_atom": 53, "magnetic_order": "none"}, "notes_on_the_results": {"notes": ["At Sb, a coarser mesh of k-points changes the quadrupole coupling by 0.05 mm/s.", "By Löwdin's projections, Sb's valence shell holds 1.64 s and 3.76 p electrons, of which the p orbital along the axis of Vzz holds 1.25 electrons, and the two across it 1.26 each on average. These counts move charge from anions to cations, so they compare only between sites with like neighbours, and to about 0.03 electron. In our tests an imbalance of under 0.2 electron followed the gradient poorly. In a few test crystals an s electron was worth about −19 mm/s of shift, and a p electron +1."]}, "run_times": {"this_property": ["r²SCAN single point with electric field gradients (8 atoms, 2,916 k-points): 14 s on 16 vCPUs (AMD EPYC).", "r²SCAN single point with electric field gradients (8 atoms, 1,372 k-points): 25 s on 4 vCPUs (AMD EPYC).", "r²SCAN single point (8 atoms, 784 k-points): 24 s on 4 vCPUs (AMD EPYC).", "Together these used 7.0 vCPU-minutes."]}}